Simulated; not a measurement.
{"formula": "CsTlBr2", "space_group": "R-3m", "property": "Bader charges", "method": {"name": "r²SCAN+rVV10, with Bader's analysis of the density", "program": "our DFT code", "known_error": "In our tests on over 100 crystals, our DFT code's and VASP's mean charges of an element differed by 0.01 e in the median, and by about 0.3 e at most, in perchlorates, where our DFT code's match a calculation with all the electrons."}, "notes": ["A Bader charge is not an oxidation state: in a salt it's usually smaller, and in an alloy it also counts how the atoms share the space.", "Our own script averages the atoms' charges, and gives any maximum of the density on a bond between two like atoms of a non-metal or metalloid to those atoms.", "The values leave out spin–orbit coupling.", "The remaining notes are on the crystal's structure and ground state.", "Without spin–orbit coupling, the gap in r²SCAN+rVV10 of a halide of Tl or Pb is typically about 10% too narrow.", "With spin–orbit coupling a gap in r²SCAN+rVV10 is usually too narrow, so it needn't be nearer the real one than the gap without."], "structure": {"cell": {"a": 4.886, "c": 23.87}, "sites": [["Cs", "3a", 0, 0, 0], ["Tl", "3b", 0, 0, 0.5], ["Br", "6c", 0, 0, 0.242]], "relaxed_in": "r²SCAN+rVV10", "starting_structure": "a calculated one from the Alexandria database"}, "values": {"mean_charges_e": {"Cs": 0.83, "Tl": 0.68, "Br": -0.75}, "mean_basin_volumes_Å3": {"Cs": 40.0, "Tl": 34.3, "Br": 43.7}}, "ground_state": {"method": "r²SCAN+rVV10", "program": "our DFT code", "energy_above_hull_meV_per_atom": 48, "magnetic_order": "none"}, "run_times": {"this_property": ["Our DFT code, r²SCAN+rVV10 single point with Bader charges (4 atoms, 256 k-points): 11 s on 4 vCPUs (Intel Xeon)."]}}